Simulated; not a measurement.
{"formula": "Ta5AlP2", "space_group": "I4/mcm", "property": "electric field gradients and quadrupole couplings", "method": {"name": "r²SCAN", "program": "dft", "known_error": "In our tests on 74 crystals, 83 quadrupole couplings of various elements lay typically 10% from the measured ones, and within 25% four times in five, though small ones can be far off."}, "notes": ["The gradients are for atoms at rest. Vzz is the tensor's principal value of largest size. A coupling is the size of eQVzz/h, for the isotope's tabulated quadrupole moment Q (Stone, IAEA, INDC(NDS)-0833, 2021). A site's number counts its element's sites in the structure's order.", "Spin–orbit coupling is left out, which can move the gradients at and beside Ta. In our tests it moved some heavy elements' by next to nothing, and Bi's in Bi₂Se₃ by over half."], "caution": "Some of these results are doubtful; see the notes after them.", "values": {"sites": {"Ta1": {"Vzz_1e21_V_per_m2": -15.9, "asymmetry": 0.0, "isotope": "181Ta", "quadrupole_coupling_size_MHz": 1220, "highest_NQR_line_MHz": 261}, "Ta2": {"Vzz_1e21_V_per_m2": 7.49, "asymmetry": 0.29, "isotope": "181Ta", "quadrupole_coupling_size_MHz": 574, "highest_NQR_line_MHz": 122}, "Al": {"Vzz_1e21_V_per_m2": 0.71, "asymmetry": 0.0, "Vzz_axis": "along c (towards a neighbouring Ta)", "isotope": "27Al", "quadrupole_coupling_size_MHz": 2.52, "highest_NQR_line_MHz": 0.757}, "P": {"Vzz_1e21_V_per_m2": 1.91, "asymmetry": 0.15}}}, "structure": {"cell": {"a": 6.595, "c": 11.617}, "sites": [["Ta", "4c", 0, 0, 0], ["Ta", "16l", 0.1573, 0.6573, 0.145], ["Al", "4a", 0, 0, 0.25], ["P", "8h", 0.3611, 0.8611, 0]], "relaxed_in": "r²SCAN", "starting_structure": "a guess, made by putting other elements into another crystal's structure, and relaxing or resizing it with learned potentials"}, "ground_state": {"method": "r²SCAN", "program": "dft", "energy_above_hull_meV_per_atom": 19, "magnetic_order": "none"}, "notes_on_the_results": {"notes": ["By Löwdin's projections, Al's p orbital along the axis of Vzz holds 0.89 electrons, and the two across it 0.90 each on average. These counts move charge from anions to cations, so they compare only between sites with like neighbours, and to about 0.03 electron. In our tests an imbalance of under 0.2 electron followed the gradient poorly.", "At Ta1, Ta2 and P, a coarser mesh of k-points may change the gradient by up to a quarter, or by 0.04 × 10²¹ V/m² where it is small."]}, "run_times": {"this_property": ["r²SCAN single point with electric field gradients, 2 runs (16 atoms): 9 s (432 k-points) and 10 s (800 k-points) on 16 vCPUs (AMD EPYC).", "r²SCAN single point (16 atoms, 432 k-points): 10 s on 16 vCPUs (AMD EPYC).", "Together these used 7.7 vCPU-minutes."]}}